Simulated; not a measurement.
{"series": "X–H + H₂O → X–OH + H₂ (X is the site's own atom), at the dangling bond that H113 leaves in a stack of SiO₂ on Si(001) (model 3), and in stacks of the same bonding, by the channel's share of Ge", "what_changes": "the channel's share of Ge", "about": "These values are gathered from the members' own records, and the series may have further members that aren't given here. A pair of members is compared in the methods that have both. The methods disagree on it if two put it in opposite orders, each by more than any stated margin, and it's otherwise too close to tell if one is within that margin. Signs are counted likewise. A percentage is null where the mean size is within the margin. Agreement between methods doesn't show that they're right.", "quantities": [{"quantity": "the barrier from the start, in eV", "methods_and_checks": [{"for": ["0%: a dangling bond on Si, backed by three O, with Si"], "about": "Plane-wave PAW DFT, with waves that fade out about a cutoff of 510 eV and end at 561, the one k-point (¼, ¼, ¼) and 0.01 eV of Gaussian smearing. A learned potential proposed each route, and r²SCAN and HSE06 each relaxed its ends and its elastic band, unless a member's note says otherwise. The other hybrids are single points on HSE06's path, and the other functionals on r²SCAN's. Each member has its own lowest route, so the partner atoms can differ, as well as what the series changes. A route has a start and an end. Each is this route's own local minimum, with the reactants or the products side by side, and their lowest form can lie well under it. Against 10 measured activation energies of H₂'s reaction with dangling bonds and of the H's loss, with zero-point terms, HSE06 was 0.35 eV off on average (16% of their size). That missed our marks, but beat predicting no change between like cases. The others' mean misses were: HISS 0.36 eV (17%), r²SCAN 0.39 eV (18%). At the Si and Ge of a channel, its barriers counted from H₂ in the gas were on average 0.33 eV too low (21%), and its energies to free an H atom 0.48 eV too high (18%). Some of the measured barriers count from H₂ dissolved in the oxide, which could move that first error by 0.1 eV (6%) either way. Those are all in Si, SiGe, SiC or SiO₂, and no other material's, passivant's or step's energy was checked. On SiO₂ on Si(001) (model 3): The disorder of so small a cell leaves a built-in field of about 0.5 V/nm in the film, in HSE06, which shifts its levels with depth."}, {"for": ["25%: a dangling bond on Si, backed by three O, with Si₀.₇₅Ge₀.₂₅"], "about": "Plane-wave PAW DFT, with waves that fade out about a cutoff of 510 eV and end at 561, the one k-point (¼, ¼, ¼) and 0.01 eV of Gaussian smearing. A learned potential proposed each route, and r²SCAN and HSE06 each relaxed its ends and its elastic band, unless a member's note says otherwise. The other hybrids are single points on HSE06's path, and the other functionals on r²SCAN's. Each member has its own lowest route, so the partner atoms can differ, as well as what the series changes. A route has a start and an end. Each is this route's own local minimum, with the reactants or the products side by side, and their lowest form can lie well under it. Against 10 measured activation energies of H₂'s reaction with dangling bonds and of the H's loss, with zero-point terms, HSE06 was 0.35 eV off on average (16% of their size). That missed our marks, but beat predicting no change between like cases. The others' mean misses were: HISS 0.36 eV (17%), r²SCAN 0.39 eV (18%). At the Si and Ge of a channel, its barriers counted from H₂ in the gas were on average 0.33 eV too low (21%), and its energies to free an H atom 0.48 eV too high (18%). Some of the measured barriers count from H₂ dissolved in the oxide, which could move that first error by 0.1 eV (6%) either way. Those are all in Si, SiGe, SiC or SiO₂, and no other material's, passivant's or step's energy was checked. On SiO₂ on strained Si₀.₇₅Ge₀.₂₅(001): The disorder of so small a cell leaves a built-in field of about 0.5 V/nm in the film, in HSE06, which shifts its levels with depth. The alloy's order has two planes of pure Si and two of half Ge in turn, which a trend with depth will follow. The three planes beside interface 2 have no Ge."}, {"for": ["50%: a dangling bond on Si, backed by three O, with Si₀.₅Ge₀.₅"], "about": "Plane-wave PAW DFT, with waves that fade out about a cutoff of 510 eV and end at 561, the one k-point (¼, ¼, ¼) and 0.01 eV of Gaussian smearing. A learned potential proposed each route, and r²SCAN and HSE06 each relaxed its ends and its elastic band, unless a member's note says otherwise. The other hybrids are single points on HSE06's path, and the other functionals on r²SCAN's. Each member has its own lowest route, so the partner atoms can differ, as well as what the series changes. A route has a start and an end. Each is this route's own local minimum, with the reactants or the products side by side, and their lowest form can lie well under it. Against 10 measured activation energies of H₂'s reaction with dangling bonds and of the H's loss, with zero-point terms, HSE06 was 0.35 eV off on average (16% of their size). That missed our marks, but beat predicting no change between like cases. The others' mean misses were: HISS 0.36 eV (17%), r²SCAN 0.39 eV (18%). At the Si and Ge of a channel, its barriers counted from H₂ in the gas were on average 0.33 eV too low (21%), and its energies to free an H atom 0.48 eV too high (18%). Some of the measured barriers count from H₂ dissolved in the oxide, which could move that first error by 0.1 eV (6%) either way. Those are all in Si, SiGe, SiC or SiO₂, and no other material's, passivant's or step's energy was checked. On SiO₂ on strained Si₀.₅Ge₀.₅(001): The disorder of so small a cell leaves a built-in field of about 0.5 V/nm in the film, in HSE06, which shifts its levels with depth."}], "members": [{"member": "0%: a dangling bond on Si, backed by three O, with Si", "note": "In HSE06 the program warned that an end may lie above its minimum, which would make the barrier from it too low.", "HSE06": 1.55, "HISS": 1.7, "r²SCAN": 1.51, "r²SCAN+rVV10": 1.5, "RPBE": 1.41}, {"member": "25%: a dangling bond on Si, backed by three O, with Si₀.₇₅Ge₀.₂₅", "note": "In HSE06 the program warned that an end may lie above its minimum, which would make the barrier from it too low. In HSE06 the path dips at least 0.05 eV under its start on that side of the top, so the barrier from that dip is higher. In r²SCAN another route's end, with the products placed otherwise, lies 0.31 eV under this one's, so the barrier from there is that much higher.", "HSE06": 1.55, "HISS": 1.7, "r²SCAN": 1.51, "r²SCAN+rVV10": 1.5, "RPBE": 1.41}, {"member": "50%: a dangling bond on Si, backed by three O, with Si₀.₅Ge₀.₅", "note": "In HSE06 and r²SCAN the program warned that an end may lie above its minimum, which would make the barrier from it too low. In r²SCAN another route's end, with the products placed otherwise, lies 0.13 eV under this one's, so the barrier from there is that much higher.", "HSE06": 1.55, "HISS": 1.7, "r²SCAN": 1.51, "r²SCAN+rVV10": 1.5, "RPBE": 1.4}], "agreement": {"margin": 0.05, "all methods": {"on_each_member's_sign": {"agree": 3, "disagree": 0}, "on_each_pair's_order": {"agree": 0, "disagree": 0, "too_close_to_tell": 3}}, "HISS against HSE06": {"on_each_member's_sign": {"agree": 3, "disagree": 0}, "on_each_pair's_order": {"agree": 0, "disagree": 0, "too_close_to_tell": 3}, "mean_difference": 0.15, "mean_absolute_difference_as_percent_of_the_mean_size": 9.7, "mean_absolute_difference_in_changes_between_members_as_percent_of_their_mean_size": null}, "r²SCAN against HSE06": {"on_each_member's_sign": {"agree": 3, "disagree": 0}, "on_each_pair's_order": {"agree": 0, "disagree": 0, "too_close_to_tell": 3}, "mean_difference": -0.04, "mean_absolute_difference_as_percent_of_the_mean_size": 2.6, "mean_absolute_difference_in_changes_between_members_as_percent_of_their_mean_size": null}, "r²SCAN+rVV10 against HSE06": {"on_each_member's_sign": {"agree": 3, "disagree": 0}, "on_each_pair's_order": {"agree": 0, "disagree": 0, "too_close_to_tell": 3}, "mean_difference": -0.05, "mean_absolute_difference_as_percent_of_the_mean_size": 3.2, "mean_absolute_difference_in_changes_between_members_as_percent_of_their_mean_size": null}, "RPBE against HSE06": {"on_each_member's_sign": {"agree": 3, "disagree": 0}, "on_each_pair's_order": {"agree": 0, "disagree": 0, "too_close_to_tell": 3}, "mean_difference": -0.143, "mean_absolute_difference_as_percent_of_the_mean_size": 9.2, "mean_absolute_difference_in_changes_between_members_as_percent_of_their_mean_size": null}}}, {"quantity": "the reverse barrier, in eV", "methods_and_checks": [{"for": ["0%: a dangling bond on Si, backed by three O, with Si"], "about": "Plane-wave PAW DFT, with waves that fade out about a cutoff of 510 eV and end at 561, the one k-point (¼, ¼, ¼) and 0.01 eV of Gaussian smearing. A learned potential proposed each route, and r²SCAN and HSE06 each relaxed its ends and its elastic band, unless a member's note says otherwise. The other hybrids are single points on HSE06's path, and the other functionals on r²SCAN's. Each member has its own lowest route, so the partner atoms can differ, as well as what the series changes. A route has a start and an end. Each is this route's own local minimum, with the reactants or the products side by side, and their lowest form can lie well under it. Against 10 measured activation energies of H₂'s reaction with dangling bonds and of the H's loss, with zero-point terms, HSE06 was 0.35 eV off on average (16% of their size). That missed our marks, but beat predicting no change between like cases. The others' mean misses were: HISS 0.36 eV (17%), r²SCAN 0.39 eV (18%). At the Si and Ge of a channel, its barriers counted from H₂ in the gas were on average 0.33 eV too low (21%), and its energies to free an H atom 0.48 eV too high (18%). Some of the measured barriers count from H₂ dissolved in the oxide, which could move that first error by 0.1 eV (6%) either way. Those are all in Si, SiGe, SiC or SiO₂, and no other material's, passivant's or step's energy was checked. On SiO₂ on Si(001) (model 3): The disorder of so small a cell leaves a built-in field of about 0.5 V/nm in the film, in HSE06, which shifts its levels with depth."}, {"for": ["25%: a dangling bond on Si, backed by three O, with Si₀.₇₅Ge₀.₂₅"], "about": "Plane-wave PAW DFT, with waves that fade out about a cutoff of 510 eV and end at 561, the one k-point (¼, ¼, ¼) and 0.01 eV of Gaussian smearing. A learned potential proposed each route, and r²SCAN and HSE06 each relaxed its ends and its elastic band, unless a member's note says otherwise. The other hybrids are single points on HSE06's path, and the other functionals on r²SCAN's. Each member has its own lowest route, so the partner atoms can differ, as well as what the series changes. A route has a start and an end. Each is this route's own local minimum, with the reactants or the products side by side, and their lowest form can lie well under it. Against 10 measured activation energies of H₂'s reaction with dangling bonds and of the H's loss, with zero-point terms, HSE06 was 0.35 eV off on average (16% of their size). That missed our marks, but beat predicting no change between like cases. The others' mean misses were: HISS 0.36 eV (17%), r²SCAN 0.39 eV (18%). At the Si and Ge of a channel, its barriers counted from H₂ in the gas were on average 0.33 eV too low (21%), and its energies to free an H atom 0.48 eV too high (18%). Some of the measured barriers count from H₂ dissolved in the oxide, which could move that first error by 0.1 eV (6%) either way. Those are all in Si, SiGe, SiC or SiO₂, and no other material's, passivant's or step's energy was checked. On SiO₂ on strained Si₀.₇₅Ge₀.₂₅(001): The disorder of so small a cell leaves a built-in field of about 0.5 V/nm in the film, in HSE06, which shifts its levels with depth. The alloy's order has two planes of pure Si and two of half Ge in turn, which a trend with depth will follow. The three planes beside interface 2 have no Ge."}, {"for": ["50%: a dangling bond on Si, backed by three O, with Si₀.₅Ge₀.₅"], "about": "Plane-wave PAW DFT, with waves that fade out about a cutoff of 510 eV and end at 561, the one k-point (¼, ¼, ¼) and 0.01 eV of Gaussian smearing. A learned potential proposed each route, and r²SCAN and HSE06 each relaxed its ends and its elastic band, unless a member's note says otherwise. The other hybrids are single points on HSE06's path, and the other functionals on r²SCAN's. Each member has its own lowest route, so the partner atoms can differ, as well as what the series changes. A route has a start and an end. Each is this route's own local minimum, with the reactants or the products side by side, and their lowest form can lie well under it. Against 10 measured activation energies of H₂'s reaction with dangling bonds and of the H's loss, with zero-point terms, HSE06 was 0.35 eV off on average (16% of their size). That missed our marks, but beat predicting no change between like cases. The others' mean misses were: HISS 0.36 eV (17%), r²SCAN 0.39 eV (18%). At the Si and Ge of a channel, its barriers counted from H₂ in the gas were on average 0.33 eV too low (21%), and its energies to free an H atom 0.48 eV too high (18%). Some of the measured barriers count from H₂ dissolved in the oxide, which could move that first error by 0.1 eV (6%) either way. Those are all in Si, SiGe, SiC or SiO₂, and no other material's, passivant's or step's energy was checked. On SiO₂ on strained Si₀.₅Ge₀.₅(001): The disorder of so small a cell leaves a built-in field of about 0.5 V/nm in the film, in HSE06, which shifts its levels with depth."}], "members": [{"member": "0%: a dangling bond on Si, backed by three O, with Si", "note": "In HSE06 the program warned that an end may lie above its minimum, which would make the barrier from it too low.", "HSE06": 2.17, "HISS": 2.34, "r²SCAN": 2.2, "r²SCAN+rVV10": 2.19, "RPBE": 2.08}, {"member": "25%: a dangling bond on Si, backed by three O, with Si₀.₇₅Ge₀.₂₅", "note": "In HSE06 the program warned that an end may lie above its minimum, which would make the barrier from it too low. In HSE06 the path dips at least 0.05 eV under its start on that side of the top, so the barrier from that dip is higher. In r²SCAN another route's end, with the products placed otherwise, lies 0.31 eV under this one's, so the barrier from there is that much higher.", "HSE06": 1.93, "HISS": 2.12, "r²SCAN": 2.0, "r²SCAN+rVV10": 2.0, "RPBE": 1.8}, {"member": "50%: a dangling bond on Si, backed by three O, with Si₀.₅Ge₀.₅", "note": "In HSE06 and r²SCAN the program warned that an end may lie above its minimum, which would make the barrier from it too low. In r²SCAN another route's end, with the products placed otherwise, lies 0.13 eV under this one's, so the barrier from there is that much higher.", "HSE06": 1.93, "HISS": 2.11, "r²SCAN": 2.0, "r²SCAN+rVV10": 2.0, "RPBE": 1.81}], "agreement": {"margin": 0.05, "all methods": {"on_each_member's_sign": {"agree": 3, "disagree": 0}, "on_each_pair's_order": {"agree": 2, "disagree": 0, "too_close_to_tell": 1}}, "HISS against HSE06": {"on_each_member's_sign": {"agree": 3, "disagree": 0}, "on_each_pair's_order": {"agree": 2, "disagree": 0, "too_close_to_tell": 1}, "mean_difference": 0.18, "mean_absolute_difference_as_percent_of_the_mean_size": 9.0, "mean_absolute_difference_in_changes_between_members_as_percent_of_their_mean_size": 8.3}, "r²SCAN against HSE06": {"on_each_member's_sign": {"agree": 3, "disagree": 0}, "on_each_pair's_order": {"agree": 2, "disagree": 0, "too_close_to_tell": 1}, "mean_difference": 0.0567, "mean_absolute_difference_as_percent_of_the_mean_size": 2.8, "mean_absolute_difference_in_changes_between_members_as_percent_of_their_mean_size": 16.7}, "r²SCAN+rVV10 against HSE06": {"on_each_member's_sign": {"agree": 3, "disagree": 0}, "on_each_pair's_order": {"agree": 2, "disagree": 0, "too_close_to_tell": 1}, "mean_difference": 0.0533, "mean_absolute_difference_as_percent_of_the_mean_size": 2.7, "mean_absolute_difference_in_changes_between_members_as_percent_of_their_mean_size": 20.8}, "RPBE against HSE06": {"on_each_member's_sign": {"agree": 3, "disagree": 0}, "on_each_pair's_order": {"agree": 2, "disagree": 0, "too_close_to_tell": 1}, "mean_difference": -0.113, "mean_absolute_difference_as_percent_of_the_mean_size": 5.6, "mean_absolute_difference_in_changes_between_members_as_percent_of_their_mean_size": 16.7}}}, {"quantity": "the reaction energy, in eV", "methods_and_checks": [{"for": ["0%: a dangling bond on Si, backed by three O, with Si"], "about": "Plane-wave PAW DFT, with waves that fade out about a cutoff of 510 eV and end at 561, the one k-point (¼, ¼, ¼) and 0.01 eV of Gaussian smearing. A learned potential proposed each route, and r²SCAN and HSE06 each relaxed its ends and its elastic band, unless a member's note says otherwise. The other hybrids are single points on HSE06's path, and the other functionals on r²SCAN's. Each member has its own lowest route, so the partner atoms can differ, as well as what the series changes. A route has a start and an end. Each is this route's own local minimum, with the reactants or the products side by side, and their lowest form can lie well under it. Against 10 measured activation energies of H₂'s reaction with dangling bonds and of the H's loss, with zero-point terms, HSE06 was 0.35 eV off on average (16% of their size). That missed our marks, but beat predicting no change between like cases. The others' mean misses were: HISS 0.36 eV (17%), r²SCAN 0.39 eV (18%). At the Si and Ge of a channel, its barriers counted from H₂ in the gas were on average 0.33 eV too low (21%), and its energies to free an H atom 0.48 eV too high (18%). Some of the measured barriers count from H₂ dissolved in the oxide, which could move that first error by 0.1 eV (6%) either way. Those are all in Si, SiGe, SiC or SiO₂, and no other material's, passivant's or step's energy was checked. On SiO₂ on Si(001) (model 3): The disorder of so small a cell leaves a built-in field of about 0.5 V/nm in the film, in HSE06, which shifts its levels with depth."}, {"for": ["25%: a dangling bond on Si, backed by three O, with Si₀.₇₅Ge₀.₂₅"], "about": "Plane-wave PAW DFT, with waves that fade out about a cutoff of 510 eV and end at 561, the one k-point (¼, ¼, ¼) and 0.01 eV of Gaussian smearing. A learned potential proposed each route, and r²SCAN and HSE06 each relaxed its ends and its elastic band, unless a member's note says otherwise. The other hybrids are single points on HSE06's path, and the other functionals on r²SCAN's. Each member has its own lowest route, so the partner atoms can differ, as well as what the series changes. A route has a start and an end. Each is this route's own local minimum, with the reactants or the products side by side, and their lowest form can lie well under it. Against 10 measured activation energies of H₂'s reaction with dangling bonds and of the H's loss, with zero-point terms, HSE06 was 0.35 eV off on average (16% of their size). That missed our marks, but beat predicting no change between like cases. The others' mean misses were: HISS 0.36 eV (17%), r²SCAN 0.39 eV (18%). At the Si and Ge of a channel, its barriers counted from H₂ in the gas were on average 0.33 eV too low (21%), and its energies to free an H atom 0.48 eV too high (18%). Some of the measured barriers count from H₂ dissolved in the oxide, which could move that first error by 0.1 eV (6%) either way. Those are all in Si, SiGe, SiC or SiO₂, and no other material's, passivant's or step's energy was checked. On SiO₂ on strained Si₀.₇₅Ge₀.₂₅(001): The disorder of so small a cell leaves a built-in field of about 0.5 V/nm in the film, in HSE06, which shifts its levels with depth. The alloy's order has two planes of pure Si and two of half Ge in turn, which a trend with depth will follow. The three planes beside interface 2 have no Ge."}, {"for": ["50%: a dangling bond on Si, backed by three O, with Si₀.₅Ge₀.₅"], "about": "Plane-wave PAW DFT, with waves that fade out about a cutoff of 510 eV and end at 561, the one k-point (¼, ¼, ¼) and 0.01 eV of Gaussian smearing. A learned potential proposed each route, and r²SCAN and HSE06 each relaxed its ends and its elastic band, unless a member's note says otherwise. The other hybrids are single points on HSE06's path, and the other functionals on r²SCAN's. Each member has its own lowest route, so the partner atoms can differ, as well as what the series changes. A route has a start and an end. Each is this route's own local minimum, with the reactants or the products side by side, and their lowest form can lie well under it. Against 10 measured activation energies of H₂'s reaction with dangling bonds and of the H's loss, with zero-point terms, HSE06 was 0.35 eV off on average (16% of their size). That missed our marks, but beat predicting no change between like cases. The others' mean misses were: HISS 0.36 eV (17%), r²SCAN 0.39 eV (18%). At the Si and Ge of a channel, its barriers counted from H₂ in the gas were on average 0.33 eV too low (21%), and its energies to free an H atom 0.48 eV too high (18%). Some of the measured barriers count from H₂ dissolved in the oxide, which could move that first error by 0.1 eV (6%) either way. Those are all in Si, SiGe, SiC or SiO₂, and no other material's, passivant's or step's energy was checked. On SiO₂ on strained Si₀.₅Ge₀.₅(001): The disorder of so small a cell leaves a built-in field of about 0.5 V/nm in the film, in HSE06, which shifts its levels with depth."}], "members": [{"member": "0%: a dangling bond on Si, backed by three O, with Si", "note": "In HSE06 the program warned that an end may lie above its minimum, which would make the barrier from it too low.", "HSE06": -0.61, "HISS": -0.64, "r²SCAN": -0.68, "r²SCAN+rVV10": -0.68, "RPBE": -0.66}, {"member": "25%: a dangling bond on Si, backed by three O, with Si₀.₇₅Ge₀.₂₅", "note": "In HSE06 the program warned that an end may lie above its minimum, which would make the barrier from it too low. In HSE06 the path dips at least 0.05 eV under its start on that side of the top, so the barrier from that dip is higher. In r²SCAN another route's end, with the products placed otherwise, lies 0.31 eV under this one's, so the barrier from there is that much higher.", "HSE06": -0.38, "HISS": -0.42, "r²SCAN": -0.49, "r²SCAN+rVV10": -0.5, "RPBE": -0.39}, {"member": "50%: a dangling bond on Si, backed by three O, with Si₀.₅Ge₀.₅", "note": "In HSE06 and r²SCAN the program warned that an end may lie above its minimum, which would make the barrier from it too low. In r²SCAN another route's end, with the products placed otherwise, lies 0.13 eV under this one's, so the barrier from there is that much higher.", "HSE06": -0.38, "HISS": -0.42, "r²SCAN": -0.49, "r²SCAN+rVV10": -0.5, "RPBE": -0.41}], "agreement": {"margin": 0.05, "all methods": {"on_each_member's_sign": {"agree": 3, "disagree": 0}, "on_each_pair's_order": {"agree": 2, "disagree": 0, "too_close_to_tell": 1}}, "HISS against HSE06": {"on_each_member's_sign": {"agree": 3, "disagree": 0}, "on_each_pair's_order": {"agree": 2, "disagree": 0, "too_close_to_tell": 1}, "mean_difference": -0.0367, "mean_absolute_difference_as_percent_of_the_mean_size": 8.0, "mean_absolute_difference_in_changes_between_members_as_percent_of_their_mean_size": 4.3}, "r²SCAN against HSE06": {"on_each_member's_sign": {"agree": 3, "disagree": 0}, "on_each_pair's_order": {"agree": 2, "disagree": 0, "too_close_to_tell": 1}, "mean_difference": -0.0967, "mean_absolute_difference_as_percent_of_the_mean_size": 21.2, "mean_absolute_difference_in_changes_between_members_as_percent_of_their_mean_size": 17.4}, "r²SCAN+rVV10 against HSE06": {"on_each_member's_sign": {"agree": 3, "disagree": 0}, "on_each_pair's_order": {"agree": 2, "disagree": 0, "too_close_to_tell": 1}, "mean_difference": -0.103, "mean_absolute_difference_as_percent_of_the_mean_size": 22.6, "mean_absolute_difference_in_changes_between_members_as_percent_of_their_mean_size": 21.7}, "RPBE against HSE06": {"on_each_member's_sign": {"agree": 3, "disagree": 0}, "on_each_pair's_order": {"agree": 2, "disagree": 0, "too_close_to_tell": 1}, "mean_difference": -0.03, "mean_absolute_difference_as_percent_of_the_mean_size": 6.6, "mean_absolute_difference_in_changes_between_members_as_percent_of_their_mean_size": 17.4}}}, {"quantity": "the top's height over the separated reactants, with the site neutral, any molecule in the gas and any carrier at the band edge of the material that each member names, in eV", "methods_and_checks": [{"for": ["0%: a dangling bond on Si, backed by three O, with Si"], "about": "Plane-wave PAW DFT, with waves that fade out about a cutoff of 510 eV and end at 561, the one k-point (¼, ¼, ¼) and 0.01 eV of Gaussian smearing. A learned potential proposed each route, and r²SCAN and HSE06 each relaxed its ends and its elastic band, unless a member's note says otherwise. The other hybrids are single points on HSE06's path, and the other functionals on r²SCAN's. Each member has its own lowest route, so the partner atoms can differ, as well as what the series changes. A route has a start and an end. Each is this route's own local minimum, with the reactants or the products side by side, and their lowest form can lie well under it. Against 10 measured activation energies of H₂'s reaction with dangling bonds and of the H's loss, with zero-point terms, HSE06 was 0.35 eV off on average (16% of their size). That missed our marks, but beat predicting no change between like cases. The others' mean misses were: HISS 0.36 eV (17%), r²SCAN 0.39 eV (18%). At the Si and Ge of a channel, its barriers counted from H₂ in the gas were on average 0.33 eV too low (21%), and its energies to free an H atom 0.48 eV too high (18%). Some of the measured barriers count from H₂ dissolved in the oxide, which could move that first error by 0.1 eV (6%) either way. Those are all in Si, SiGe, SiC or SiO₂, and no other material's, passivant's or step's energy was checked. On SiO₂ on Si(001) (model 3): The disorder of so small a cell leaves a built-in field of about 0.5 V/nm in the film, in HSE06, which shifts its levels with depth."}, {"for": ["25%: a dangling bond on Si, backed by three O, with Si₀.₇₅Ge₀.₂₅"], "about": "Plane-wave PAW DFT, with waves that fade out about a cutoff of 510 eV and end at 561, the one k-point (¼, ¼, ¼) and 0.01 eV of Gaussian smearing. A learned potential proposed each route, and r²SCAN and HSE06 each relaxed its ends and its elastic band, unless a member's note says otherwise. The other hybrids are single points on HSE06's path, and the other functionals on r²SCAN's. Each member has its own lowest route, so the partner atoms can differ, as well as what the series changes. A route has a start and an end. Each is this route's own local minimum, with the reactants or the products side by side, and their lowest form can lie well under it. Against 10 measured activation energies of H₂'s reaction with dangling bonds and of the H's loss, with zero-point terms, HSE06 was 0.35 eV off on average (16% of their size). That missed our marks, but beat predicting no change between like cases. The others' mean misses were: HISS 0.36 eV (17%), r²SCAN 0.39 eV (18%). At the Si and Ge of a channel, its barriers counted from H₂ in the gas were on average 0.33 eV too low (21%), and its energies to free an H atom 0.48 eV too high (18%). Some of the measured barriers count from H₂ dissolved in the oxide, which could move that first error by 0.1 eV (6%) either way. Those are all in Si, SiGe, SiC or SiO₂, and no other material's, passivant's or step's energy was checked. On SiO₂ on strained Si₀.₇₅Ge₀.₂₅(001): The disorder of so small a cell leaves a built-in field of about 0.5 V/nm in the film, in HSE06, which shifts its levels with depth. The alloy's order has two planes of pure Si and two of half Ge in turn, which a trend with depth will follow. The three planes beside interface 2 have no Ge."}, {"for": ["50%: a dangling bond on Si, backed by three O, with Si₀.₅Ge₀.₅"], "about": "Plane-wave PAW DFT, with waves that fade out about a cutoff of 510 eV and end at 561, the one k-point (¼, ¼, ¼) and 0.01 eV of Gaussian smearing. A learned potential proposed each route, and r²SCAN and HSE06 each relaxed its ends and its elastic band, unless a member's note says otherwise. The other hybrids are single points on HSE06's path, and the other functionals on r²SCAN's. Each member has its own lowest route, so the partner atoms can differ, as well as what the series changes. A route has a start and an end. Each is this route's own local minimum, with the reactants or the products side by side, and their lowest form can lie well under it. Against 10 measured activation energies of H₂'s reaction with dangling bonds and of the H's loss, with zero-point terms, HSE06 was 0.35 eV off on average (16% of their size). That missed our marks, but beat predicting no change between like cases. The others' mean misses were: HISS 0.36 eV (17%), r²SCAN 0.39 eV (18%). At the Si and Ge of a channel, its barriers counted from H₂ in the gas were on average 0.33 eV too low (21%), and its energies to free an H atom 0.48 eV too high (18%). Some of the measured barriers count from H₂ dissolved in the oxide, which could move that first error by 0.1 eV (6%) either way. Those are all in Si, SiGe, SiC or SiO₂, and no other material's, passivant's or step's energy was checked. On SiO₂ on strained Si₀.₅Ge₀.₅(001): The disorder of so small a cell leaves a built-in field of about 0.5 V/nm in the film, in HSE06, which shifts its levels with depth."}], "members": [{"member": "0%: a dangling bond on Si, backed by three O, with Si", "note": "In HSE06 the program warned that an end may lie above its minimum, which would make the barrier from it too low.", "HSE06": 1.44, "HISS": 1.52, "r²SCAN": 1.22, "r²SCAN+rVV10": 1.03, "RPBE": 1.68}, {"member": "25%: a dangling bond on Si, backed by three O, with Si₀.₇₅Ge₀.₂₅", "note": "In HSE06 the program warned that an end may lie above its minimum, which would make the barrier from it too low. In HSE06 the path dips at least 0.05 eV under its start on that side of the top, so the barrier from that dip is higher. In r²SCAN another route's end, with the products placed otherwise, lies 0.31 eV under this one's, so the barrier from there is that much higher.", "HSE06": 1.44, "HISS": 1.53, "r²SCAN": 1.22, "r²SCAN+rVV10": 1.03, "RPBE": 1.67}, {"member": "50%: a dangling bond on Si, backed by three O, with Si₀.₅Ge₀.₅", "note": "In HSE06 and r²SCAN the program warned that an end may lie above its minimum, which would make the barrier from it too low. In r²SCAN another route's end, with the products placed otherwise, lies 0.13 eV under this one's, so the barrier from there is that much higher.", "HSE06": 1.43, "HISS": 1.52, "r²SCAN": 1.22, "r²SCAN+rVV10": 1.03, "RPBE": 1.67}], "agreement": {"margin": 0.05, "all methods": {"on_each_member's_sign": {"agree": 3, "disagree": 0}, "on_each_pair's_order": {"agree": 0, "disagree": 0, "too_close_to_tell": 3}}, "HISS against HSE06": {"on_each_member's_sign": {"agree": 3, "disagree": 0}, "on_each_pair's_order": {"agree": 0, "disagree": 0, "too_close_to_tell": 3}, "mean_difference": 0.0867, "mean_absolute_difference_as_percent_of_the_mean_size": 6.0, "mean_absolute_difference_in_changes_between_members_as_percent_of_their_mean_size": null}, "r²SCAN against HSE06": {"on_each_member's_sign": {"agree": 3, "disagree": 0}, "on_each_pair's_order": {"agree": 0, "disagree": 0, "too_close_to_tell": 3}, "mean_difference": -0.217, "mean_absolute_difference_as_percent_of_the_mean_size": 15.1, "mean_absolute_difference_in_changes_between_members_as_percent_of_their_mean_size": null}, "r²SCAN+rVV10 against HSE06": {"on_each_member's_sign": {"agree": 3, "disagree": 0}, "on_each_pair's_order": {"agree": 0, "disagree": 0, "too_close_to_tell": 3}, "mean_difference": -0.407, "mean_absolute_difference_as_percent_of_the_mean_size": 28.3, "mean_absolute_difference_in_changes_between_members_as_percent_of_their_mean_size": null}, "RPBE against HSE06": {"on_each_member's_sign": {"agree": 3, "disagree": 0}, "on_each_pair's_order": {"agree": 0, "disagree": 0, "too_close_to_tell": 3}, "mean_difference": 0.237, "mean_absolute_difference_as_percent_of_the_mean_size": 16.5, "mean_absolute_difference_in_changes_between_members_as_percent_of_their_mean_size": null}}}]}